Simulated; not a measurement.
{"formula": "TiO(SO4)", "space_group": "C2/c", "property": "vacancy", "of": {"defect": "S vacancy", "charge": 0}, "method": {"name": "r²SCAN supercell, relaxed in a fixed cell", "program": "dft", "known_error": "In 25 pure metals the vacancy's energy was 0.3 eV from the measured one on average and up to 1.1 eV off, and five vacancies other than O's in compounds with a gap were 0.2 to 1.1 eV too low; no alloy or metallic compound was checked, and of magnetic compounds only two oxides, whose O vacancies were 0.3 and 0.9 eV too high."}, "notes": ["It is in a supercell of 84 atoms that repeats every 10.3 Å.", "In the compound the chemical potential of S is at most its element's, and wherever it is lower, the vacancy costs less by as much.", "Only the neutral defect was calculated, though in a crystal with a gap a charged one may cost less.", "The remaining notes are on the crystal's structure and ground state.", "In a wide-gap oxide of Ti, V, Nb, Ta, Mo or W, the gap in r²SCAN is typically 0 to 15% below the measured edge of absorption, by our tests."], "caution": "Some of these results are doubtful; see the notes after them.", "values": {"formation_energy_with_its_atom_put_in_its_element_eV": 8.63, "the_same_with_no_atom_moved_eV": 14.46, "element_as": "orthorhombic S₈ (space group Fddd)", "change_of_net_moment_muB": 2.0}, "structure": {"cell": {"a": 5.145, "b": 13.783, "c": 9.489, "beta": 89.94}, "sites": [["Ti", "4c", 0.25, 0.25, 0], ["Ti", "4e", 0, 0.0887, 0.25], ["S", "8f", 0.2499, 0.3919, 0.4331], ["O", "8f", 0.0092, 0.3481, 0.0851], ["O", "8f", 0.0515, 0.1851, 0.5912], ["O", "8f", 0.201, 0.1709, 0.1566], ["O", "8f", 0.2219, 0.0313, 0.6698], ["O", "8f", 0.2268, 0.0699, 0.4216]], "relaxed_in": "r²SCAN", "starting_structure": "a calculated one from the Materials Project"}, "ground_state": {"method": "r²SCAN", "program": "dft", "energy_above_hull_meV_per_atom": 0, "magnetic_order": "none"}, "notes_on_the_results": {"notes": ["Those differ slightly, which adds to the error of any difference between the runs, and can by itself fail a check.", "Relaxing moves the nearest atoms: 4 O by up to 0.12 Å inwards. That counts only the distance from the site, and the whole move is up to 0.82 Å. The distances that shorten by 0.4 Å or more, to under 3.6 Å, are 1 O–O from 2.37 to 1.20 Å, 1 O–O from 2.43 to 1.40 Å, 2 O–Ti from 3.54 to 2.82 Å, 1 O–S from 3.84 to 3.40 Å, 2 O–O from 3.21 to 2.74 Å, 2 O–O from 3.31 to 2.84 Å and 3 more, which may include new bonds.", "The crystal's gap in r²SCAN is 3.08 eV, and the vacancy leaves 1.0 electrons in it, about 0.3 eV above the valence band, and 2.0 electrons in it, about 0.7 eV above the valence band, and 2.0 electrons in it, about 1.2 eV above the valence band. Further filled levels lie up to about 0.3 eV above the valence band.", "A learned potential (PET-OMat) gave DFT its first guess. It also pushed the atoms around this vacancy to look for other minima, and the lowest that it reached in that way led DFT to the form that counts. Such a search can miss a still lower one. Ten further starting structures for DFT had a new bond or two between the vacancy's anions, or one anion moved into the empty site. Those gave no clearly lower form. Also relaxed: the same site from a starting structure with bonded anions, 0.49 eV higher (its largest move is O's 1.95 Å, its shortest new contact is O–O at 1.28 Å and its highest filled level lies about 1.7 eV above the valence band); the same site from a starting structure with bonded anions, 0.57 eV higher (its largest move is O's 1.33 Å, its shortest new contact is O–O at 1.39 Å and its highest filled level lies about 0.9 eV above the valence band); the same site from a starting structure with an anion in the empty site, 0.87 eV higher (its largest move is O's 1.76 Å and its shortest new contact is O–O at 1.28 Å); the same site from a starting structure with an anion in the empty site, 1.02 eV higher; the same site from a starting structure with an anion in the empty site, 1.13 eV higher; the same site from the undistorted crystal, 1.26 eV higher; the same site from a starting structure with an anion in the empty site, 1.36 eV higher."]}, "run_times": {"this_property": ["The learned potential PET-OMat, relaxations of a supercell with a vacancy (83 atoms, 1 defect position): 3.6 min on 16 vCPUs (AMD EPYC).", "r²SCAN relaxation in a fixed cell, 15 runs (9 k-points): from 58 s (84 atoms, 7 steps) to 4.2 min (83 atoms, 29 steps) on 16 vCPUs, summing to 37 min.", "r²SCAN single point, 25 runs: from 49 s to 2.4 min (both of those: 83 atoms, 9 k-points, spin-polarised) on 16 vCPUs (Intel Xeon), summing to 34 min.", "r²SCAN single point, 2 runs (28 atoms): 15 s (54 k-points) and 19 s (27 k-points) on 4 vCPUs (Intel Xeon).", "r²SCAN single point, 2 runs (83 atoms, 9 k-points, spin-polarised): 2.8 to 3.2 min each on 16 vCPUs (Intel Xeon).", "Together these used 22 vCPU-hours.", "Its runs, timed or not, include those on the perfect crystal, but not any shared ones behind its element's energy."]}}